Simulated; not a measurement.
{"material": "P6₃/mmc Ti₃Al(10-10) on I4/mmm NbGa₃(101)", "family": "joints between two conductors", "design": {"substrate": "NbGa3", "film": "Ti3Al", "fit": 1}, "method": "One abrupt interface between two stoichiometric slabs in vacuum, at 0 K, with the film strained to the substrate. Indices are on the axes of each space group's standard setting. Each crystal was relaxed beforehand in r²SCAN+rVV10 in VASP. The learned potential PET-MAD ranked its faces and endings, and with D3 chose the arrangement, and but for magnetic metals and some other magnets set the film's thinning and inner displacements and each slab's far face, which DFT holds as they are. r²SCAN+rVV10 in our DFT code (PAW, 480 eV, dipole correction) relaxed up to 6 Å on each side of the interface, and the same atoms of each slab alone, for up to three pairs of endings. The values are those of the pair with the highest work of separation less the cost of its two cuts, which is the potential's less what the bare slabs gain in DFT.", "check_against_measurements": {"summary": "The works were compared with published values for 30 pairs. The 6 pairs of solid elements, whose values rest on estimated surface energies, were 0.27 J/m² off (root mean square), but the 24 of a metal on a carbide, nitride or boride, mostly measured as liquid drops and then raised by 28% (the median by which the solid metals' calculated surface energies exceed their liquids' measured surface tensions), were 1.3 J/m² too high on average, and their differences hardly beat predicting none (1.15 against 1.26 J/m²). The work functions of 41 faces, nearly all of elements, were 0.31 eV off, and 0.11 eV too low on average. Works between other compounds, and the distance, are unchecked. About a fifth of the library was added after this comparison: most of its magnets, ordered alloys and semimetals, every crystal of over 24 atoms, and those with Pr, Nd or a noble gas.", "properties": {"work of separation": {"bar": "missed, with an error in a change of 1.18 J/m², against a bar of 0.45 and 1.44 for predicting no change", "least_change_taken_as_resolved": "1.45 J/m²"}, "contact potential": {"bar": "missed, with an error in a change of 0.41 eV, against a bar of 0.30 and 0.82 for predicting no change", "least_change_taken_as_resolved": "0.45 eV"}}}, "warnings": ["Nothing tests how far the two crystals would react in time, or whether this interface could be grown. Other faces, endings or oxygen contents can give very different values."], "substrate": {"formula": "NbGa3", "space_group": "I4/mmm", "lattice_lengths_A": [3.779, 3.779, 8.69], "face": "(101)", "cells_in_the_ending": 1, "outer_planes_before_relaxing": "Ga, Nb at 0.9 Å, Ga at 1.7 Å, Ga at 2.6 Å", "on_the_relaxed_bare_face": "each element's outermost atom lies at a depth of 0.0 Å for Ga and 0.9 Å for Nb", "bare_work_function_eV": 4.52}, "film": {"formula": "Ti3Al", "space_group": "P6_3/mmc", "lattice_lengths_A": [5.74, 5.74, 4.624], "face": "(10-10)", "cells_in_the_ending": 1, "outer_planes_before_relaxing": "Ti₂, TiAl at 0.8 Å, TiAl at 2.5 Å", "on_the_relaxed_bare_face": "each element's outermost atom lies at a depth of 0.0 Å for Ti and 0.6 Å for Al", "note": "The lattice lengths are the unstrained crystal's, and the bare levels the strained film's.", "bare_work_function_eV": 3.56}, "fit": "2 cells of Ti₃Al(10-10) on 3 of NbGa₃(101), with [1-21-3] along [1-3-1], in 53.7 Å² and 96 atoms; the film is strained by +2.5% and −1.3% in the plane and +0.1% along its normal", "values": {"work_of_separation_J_per_m2": 3.87, "shortest_distance_across_A": 2.51, "contact_potential_eV": -0.96}, "standard_errors": {"work_of_separation_J_per_m2": 0.07, "contact_potential_eV": 0.34, "shortest_distance_across_A": 0.01}, "definitions": {"work_of_separation_J_per_m2": "The energy to part the interface into two relaxed slabs, with the film still strained.", "shortest_distance_across_A": "The shortest distance between an atom of the substrate and one of the film.", "contact_potential_eV": "The film's work function less the substrate's, on the bare faces that join.", "standard_errors": "Rough allowances for tied endings, a field in a slab, charge in r²SCAN's bands or a semimetal's gap on the k-mesh. They aren't statistical, and leave out the method's own error."}, "search": ["the learned potential PET-MAD, with D3's dispersion, relaxed 32 placings of 4 pairs of endings, and has a work of separation of 4.09 J/m² for this one", "NbGa₃ ends, before relaxing and in one cell of its face, in Ga, Nb at 0.9 Å, Ga at 1.7 Å, Ga at 2.6 Å", "Ti₃Al ends, before relaxing and in one cell of its face, in Ti₂, TiAl at 0.8 Å, TiAl at 2.5 Å"], "other_endings": ["in the same DFT with Ti₃Al ending in TiAl, Ti₂ at 0.8 Å, Ti₂ at 2.5 Å, which ranks 0.04 J/m² behind: contact potential −0.29 eV and work of separation 3.74 J/m², with a bare work function of 4.23 eV for Ti₃Al and Al–Ga nearest across (its joined cell's furthest atom, of Ti, moved 0.50 Å)", "in the same DFT with NbGa₃ ending in Ga, Ga at 0.9 Å, Nb at 1.7 Å, Ga at 2.6 Å, which ranks 0.24 J/m² behind: contact potential −0.69 eV and work of separation 3.62 J/m², with a bare work function of 4.25 eV for NbGa₃ and Ti–Ga nearest across (its joined cell's furthest atom, of Ga, moved 0.61 Å)", "another pair of endings ties with the first, in this ranking or in the potential's alone, so its values could have come first"], "bonding": "shortest distance across 2.51 Å (Al–Ga, the film's atom first); contacts within 1.17 times their covalent radii and 0.7 Å of both atoms' shortest: Al–Ga 3.7 per nm² at 2.51–2.63 Å, Ti–Ga 26.1 per nm² at 2.56–3.20 Å, Ti–Nb 13.0 per nm² at 2.73–3.40 Å", "structure": {"cell_A": [[5.668, 4.738, 0.0], [-5.668, 4.738, 0.0], [0.0, 0.0, 40.96]], "symbols": "Ga Ga Nb Ga Ga Ga Nb Ga Ga Ga Nb Ga Ga Ga Nb Ga Ga Ga Nb Ga Ga Ga Nb Ga Ga Ga Nb Ga Ga Ga Nb Ga Ga Ga Nb Ga Ga Ga Nb Ga Ga Ga Nb Ga Ga Ga Nb Ga Ti Ti Al Ti Ti Al Ti Ti Ti Ti Al Ti Ti Al Ti Ti Ti Ti Al Ti Ti Al Ti Ti Ti Ti Al Ti Ti Al Ti Ti Ti Ti Al Ti Ti Al Ti Ti Ti Ti Al Ti Ti Al Ti Ti", "substrate_atoms": 48, "positions_from_the_learned_potential_A": [[0.0, 8.45, 6.8], [1.89, 6.79, 7.45], [0.0, 4.94, 8.41], [0.0, 7.68, 9.34], [1.89, 5.69, 10.13], [-3.78, 3.71, 11.02], [-0.0, 6.46, 11.89], [-0.0, 9.21, 12.76], [1.89, 7.22, 13.62], [-0.0, 5.22, 14.49], [-0.0, 7.98, 15.35], [1.89, 5.98, 16.22], [-3.79, 3.96, 17.09], [0.02, 6.7, 17.94], [-1.84, 4.76, 18.68], [1.97, 7.72, 19.63], [1.89, 3.71, 6.8], [-1.89, 6.79, 7.45], [-3.78, 4.94, 8.41], [1.89, 2.94, 9.34], [-1.89, 5.69, 10.13], [3.78, 3.71, 11.02], [1.89, 1.72, 11.89], [1.89, 4.47, 12.76], [-1.89, 7.22, 13.62], [-3.78, 5.22, 14.49], [1.9, 3.23, 15.34], [-1.9, 6.0, 16.2], [3.78, 3.98, 17.1], [1.86, 1.93, 18.02], [-0.01, 9.46, 18.92], [-1.89, 7.62, 19.54], [-1.88, 3.71, 6.8], [0.0, 2.05, 7.45], [3.78, 4.94, 8.41], [-1.89, 2.94, 9.34], [0.0, 0.95, 10.13], [-0.0, 3.71, 11.02], [-1.89, 1.72, 11.89], [-1.89, 4.47, 12.76], [-0.0, 2.48, 13.62], [3.78, 5.22, 14.49], [-1.9, 3.23, 15.34], [-0.01, 1.22, 16.24], [0.02, 3.88, 17.06], [-1.9, 1.92, 18.04], [1.83, 4.73, 18.77], [-0.07, 2.89, 19.68], [2.6, 3.53, 34.16], [-0.06, 8.27, 34.16], [4.1, 5.9, 33.51], [1.27, 5.9, 33.35], [4.1, 3.54, 31.89], [1.27, 8.27, 31.76], [2.67, 5.9, 30.99], [-0.13, 1.17, 30.99], [-0.13, 8.28, 29.31], [2.66, 3.53, 29.31], [1.27, 5.9, 28.49], [4.1, 5.9, 28.43], [1.26, 8.27, 26.89], [4.1, 3.53, 26.83], [-0.17, 1.16, 26.01], [2.71, 5.91, 26.01], [2.68, 3.54, 24.37], [-0.18, 8.28, 24.36], [4.02, 5.91, 23.62], [1.24, 5.88, 23.38], [4.1, 3.45, 22.01], [1.23, 8.22, 21.98], [3.08, 5.79, 20.95], [-0.15, 1.07, 21.5], [-3.07, 3.53, 34.16], [-0.06, 3.53, 34.16], [-1.57, 5.9, 33.51], [1.27, 1.16, 33.35], [-1.57, 3.54, 31.89], [1.27, 3.53, 31.76], [-3.0, 5.9, 30.99], [-0.13, 5.9, 30.99], [-0.13, 3.54, 29.31], [-3.01, 3.53, 29.31], [1.27, 1.16, 28.49], [-1.57, 5.9, 28.43], [1.26, 3.53, 26.89], [-1.57, 3.53, 26.83], [-0.17, 5.9, 26.01], [-2.96, 5.91, 26.01], [-2.96, 3.53, 24.36], [-0.18, 3.52, 24.29], [-1.54, 5.88, 23.47], [1.36, 1.17, 23.47], [-1.62, 3.62, 21.84], [1.31, 3.6, 21.82], [-3.27, 5.8, 20.8], [-0.08, 5.94, 20.65]], "relaxed_positions_A": [[0.0, 8.45, 6.8], [1.89, 6.79, 7.45], [0.0, 4.94, 8.41], [0.0, 7.68, 9.34], [1.89, 5.69, 10.13], [-3.78, 3.71, 11.02], [0.0, 6.46, 11.89], [0.0, 9.21, 12.76], [1.89, 7.22, 13.62], [0.0, 5.22, 14.51], [0.0, 7.98, 15.34], [1.9, 6.0, 16.24], [-3.78, 3.97, 17.1], [0.02, 6.71, 17.97], [-1.83, 4.75, 18.71], [1.96, 7.72, 19.67], [1.89, 3.71, 6.8], [-1.89, 6.79, 7.45], [-3.78, 4.94, 8.41], [1.89, 2.94, 9.34], [-1.89, 5.69, 10.13], [3.78, 3.71, 11.02], [1.89, 1.72, 11.89], [1.89, 4.47, 12.76], [-1.89, 7.22, 13.62], [-3.78, 5.22, 14.5], [1.89, 3.22, 15.33], [-1.9, 6.0, 16.23], [3.78, 3.96, 17.11], [1.88, 1.94, 18.05], [-0.01, 9.47, 18.9], [-1.89, 7.65, 19.6], [-1.88, 3.71, 6.8], [0.0, 2.05, 7.45], [3.78, 4.94, 8.41], [-1.89, 2.94, 9.34], [0.0, 0.95, 10.13], [-0.0, 3.71, 11.02], [-1.89, 1.72, 11.89], [-1.89, 4.47, 12.76], [0.0, 2.48, 13.62], [3.78, 5.22, 14.5], [-1.9, 3.23, 15.32], [-0.01, 1.24, 16.25], [-0.0, 3.87, 17.08], [-1.91, 1.92, 18.07], [1.83, 4.72, 18.74], [-0.07, 2.89, 19.72], [2.62, 3.49, 34.2], [-0.03, 8.22, 34.2], [4.13, 5.85, 33.54], [1.29, 5.85, 33.39], [4.13, 3.49, 31.93], [1.29, 8.22, 31.8], [2.69, 5.85, 31.03], [-0.1, 1.12, 31.03], [-0.11, 8.23, 29.35], [2.69, 3.48, 29.35], [1.29, 5.85, 28.53], [4.13, 5.85, 28.47], [1.29, 8.22, 26.92], [4.13, 3.48, 26.87], [-0.15, 1.11, 26.05], [2.73, 5.86, 26.05], [2.72, 3.5, 24.42], [-0.17, 8.24, 24.4], [4.04, 5.87, 23.63], [1.25, 5.84, 23.42], [4.1, 3.43, 22.08], [1.25, 8.18, 22.04], [3.09, 5.74, 20.94], [-0.13, 1.04, 21.51], [-3.05, 3.49, 34.2], [-0.03, 3.48, 34.2], [-1.54, 5.85, 33.54], [1.29, 1.11, 33.39], [-1.54, 3.49, 31.93], [1.29, 3.49, 31.8], [-2.98, 5.85, 31.03], [-0.1, 5.86, 31.03], [-0.11, 3.49, 29.35], [-2.98, 3.48, 29.35], [1.29, 1.12, 28.53], [-1.54, 5.85, 28.47], [1.29, 3.49, 26.92], [-1.54, 3.48, 26.87], [-0.15, 5.85, 26.05], [-2.94, 5.86, 26.05], [-2.93, 3.49, 24.42], [-0.17, 3.48, 24.34], [-1.53, 5.83, 23.5], [1.4, 1.13, 23.53], [-1.63, 3.55, 21.88], [1.3, 3.57, 21.86], [-3.27, 5.78, 20.82], [-0.07, 5.89, 20.68]], "largest_force_eV_per_A": 0.06}, "run_times": ["structure search with the learned potential PET-MAD and D3 (96 atoms): 219 s on 16 vCPUs (AMD EPYC).", "r²SCAN+rVV10 relaxation of a slab in our DFT code, 7 runs (48 to 96 atoms): 24 to 144 s each on 16 vCPUs (AMD EPYC).", "r²SCAN+rVV10 single point of a slab in our DFT code, 7 runs (48 to 96 atoms): 84 to 356 s each on 16 vCPUs (AMD EPYC, Intel Xeon)."]}